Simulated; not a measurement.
{"formula": "Ti3Ir4Zn", "space_group": "Pmma", "property": "Mössbauer parameters", "of": {"nucleus": "193Ir"}, "method": {"name": "r²SCAN", "program": "dft", "known_error": "These runs use's own PAW data, which differ from the ground state's."}, "notes": ["Spin–orbit coupling is left out, which can move the gradients at and beside Ir. In our tests it moved some heavy elements' by next to nothing, and Bi's in Bi₂Se₃ by over half.", "Where the asymmetry is near 1, the signs and Vzz's axis say little."], "structure": {"cell": {"a": 8.871, "b": 5.883, "c": 4.46}, "sites": [["Ti", "2a", 0, 0, 0], ["Ti", "2e", 0.25, 0, 0.4573], ["Ti", "2f", 0.25, 0.5, 0.4413], ["Ir", "4h", 0, 0.2471, 0.5], ["Ir", "4k", 0.25, 0.2506, 0.9441], ["Zn", "2b", 0, 0.5, 0]], "relaxed_in": "r²SCAN", "starting_structure": "a calculated one from the Alexandria database"}, "values": {"sites": {"Ir1": {"isomer_shift_mm_per_s": 0.83, "quadrupole_splitting_mm_per_s": 2.04, "Vzz_1e21_V_per_m2": 11.9, "asymmetry": 0.85, "Vzz_axis": "at 40° to its shortest bond (to Ti)"}, "Ir2": {"isomer_shift_mm_per_s": 0.78, "quadrupole_splitting_mm_per_s": 1.69, "Vzz_1e21_V_per_m2": 9.71, "asymmetry": 0.89, "Vzz_axis": "at 23° to its shortest bond (to Ti)"}}, "mean_isomer_shift_mm_per_s": 0.81}, "ground_state": {"method": "r²SCAN", "program": "dft", "energy_above_hull_meV_per_atom": 57, "magnetic_order": "none"}, "notes_on_the_results": {"notes": ["The parameters are for atoms at rest. Velocities are for the γ ray of 73 keV. The splitting has the sign of eQVzz, for the ground level's tabulated quadrupole moment Q of +751 mb (Stone, IAEA, INDC(NDS)-0833, 2021). A site's number counts its element's sites in the structure's order.", "By Löwdin's projections in the DFT code, Ir1's d orbitals hold 8.09 electrons, and dxy + dx²−y² − (dxz + dyz)/2 − dz² is −0.01, with z along the axis of Vzz; Ir2's d orbitals hold 8.09 electrons, and dxy + dx²−y² − (dxz + dyz)/2 − dz² is +0.05, with z along the axis of Vzz. These counts move charge from anions to cations, so they compare only between sites with like neighbours, and to about 0.03 electron. A positive imbalance makes Vzz more positive, but uneven p orbitals, which aren't counted, often outweigh it.", "The isomer shift is against Ir metal, from the density at the nucleus by a straight line that is fitted to the measured shifts of 7 sites. So few sites make the known error itself unsure, and five of them are complex ions, which we calculated in salts of our own choice."]}, "run_times": {"this_property": ["r²SCAN single point with electric field gradients (16 atoms, 800 k-points): 3.0 min on 4 vCPUs (Intel Xeon).", "r²SCAN single point with electric field gradients on a coarser k-mesh as a check (16 atoms, 378 k-points): 68 s on 4 vCPUs (Intel Xeon).", "r²SCAN single point (16 atoms, 378 k-points): 29 s on 16 vCPUs (AMD EPYC).", "Together these used 24 vCPU-minutes."]}}